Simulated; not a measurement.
{"material": "amorphous Y₃₉Hf₃₁Zr₃₀ oxynitride with 29% N", "nominal_atomic_percent": {"Hf": 12.03, "N": 17.74, "O": 43.44, "Y": 15.14, "Zr": 11.64}, "how_its_cells_were_made": "The learned potential PET-MAD-S 1.6 cooled 6 melts of about 100 atoms (starting temperature 4400 to 4500 K) at 98 to 290 K/ps, with its pressure corrected to DFT's, to 45% of their starting temperature, and then to 300 K in a few ps. VASP, in r²SCAN+rVV10 without spin, then relaxed each glass's atoms and volume at 0 K. Springs kept the hot anions from pairing. So fast a quench leaves more disorder than a real glass has, and the composition may really crystallise or unmix.", "cell": "Number 3 of 6. One cell's values scatter about the glass's.", "atoms_in_the_cell": {"Hf": 12, "N": 18, "O": 45, "Y": 16, "Zr": 12}, "structure": {"method": "A learned potential's quench, last relaxed in r²SCAN+rVV10 by our DFT code.", "cubic_cell_side_angstrom": 11.196, "positions_angstrom": {"Hf": [[10.87, 1.08, 10.86], [0.25, 9.18, 0.35], [11.01, 2.69, 7.83], [9.14, 6.29, 9.31], [6.65, 4.2, 3.23], [4.83, 10.09, 5.22], [7.96, 3.34, 8.52], [5.53, 4.35, 6.32], [5.29, 9.44, 1.82], [4.93, 1.35, 3.8], [10.17, 2.43, 2.8], [1.67, 5.26, 6.26]], "N": [[7.28, 5.0, 9.54], [3.17, 2.02, 3.06], [6.12, 1.65, 2.08], [4.71, 9.9, 7.6], [1.98, 8.09, 0.05], [5.65, 8.22, 5.48], [7.91, 7.4, 10.67], [4.1, 10.39, 3.3], [1.58, 3.47, 7.1], [9.21, 0.52, 3.98], [4.71, 4.83, 2.51], [3.9, 0.85, 5.79], [5.88, 2.94, 4.87], [4.15, 2.88, 0.02], [7.11, 9.23, 2.74], [9.14, 7.17, 7.48], [1.16, 10.89, 11.06], [0.01, 9.16, 5.08]], "O": [[1.94, 5.12, 9.89], [5.9, 5.62, 4.71], [1.99, 5.08, 1.5], [0.7, 2.12, 1.3], [9.84, 10.6, 10.07], [9.49, 2.08, 9.31], [0.36, 0.71, 7.36], [9.73, 4.38, 8.02], [2.39, 4.64, 4.35], [10.8, 7.8, 9.74], [3.69, 7.45, 9.13], [10.42, 7.22, 2.3], [4.99, 8.39, 0.02], [7.89, 5.84, 3.31], [10.1, 5.32, 10.77], [7.47, 4.28, 6.71], [3.35, 0.85, 8.9], [8.45, 3.15, 3.82], [7.26, 1.64, 7.4], [6.64, 2.25, 10.04], [7.36, 4.28, 1.28], [3.76, 5.82, 6.21], [9.57, 1.91, 6.44], [6.48, 0.2, 4.97], [6.05, 7.11, 7.89], [6.72, 10.63, 0.36], [10.45, 4.34, 2.13], [4.88, 5.65, 10.85], [4.75, 3.33, 7.84], [8.46, 7.79, 4.95], [4.04, 10.91, 0.6], [0.87, 9.71, 2.33], [2.33, 7.26, 3.48], [0.16, 2.18, 4.33], [11.12, 5.5, 5.24], [1.72, 9.2, 8.42], [9.46, 9.64, 1.21], [9.45, 1.42, 1.14], [4.87, 7.56, 2.64], [1.51, 0.07, 4.82], [9.34, 10.15, 6.68], [0.75, 2.52, 9.73], [1.19, 6.78, 7.42], [3.01, 9.01, 5.75], [7.51, 9.82, 8.87]], "Y": [[0.62, 5.79, 3.17], [2.19, 2.26, 5.05], [3.24, 9.75, 10.03], [9.66, 8.93, 3.4], [3.53, 6.78, 0.96], [7.51, 8.63, 6.93], [10.92, 8.54, 7.33], [7.93, 0.18, 2.17], [2.19, 0.3, 1.83], [0.53, 4.15, 0.13], [9.05, 5.71, 5.84], [2.36, 10.87, 7.13], [8.84, 0.24, 8.26], [5.16, 1.01, 7.63], [8.91, 5.92, 1.33], [2.95, 3.08, 9.14]], "Zr": [[6.11, 4.06, 10.98], [3.35, 3.56, 1.8], [1.63, 7.06, 9.45], [5.4, 1.18, 0.24], [5.95, 7.02, 9.87], [10.7, 0.21, 5.4], [4.22, 7.97, 7.21], [3.94, 6.06, 4.05], [1.75, 9.24, 4.14], [6.74, 7.56, 3.9], [8.19, 9.44, 10.75], [7.85, 1.78, 5.27]]}}, "density": {"method": "The volume that VASP's r²SCAN+rVV10 gave after the learned potential's quench.", "known_error": "It was 4% from the measured density (root mean square) in 45 oxide glasses and dense films.", "g_per_cm3": 6.66}, "thermal_conductivity": {"method": "Calculated by the harmonic theory of Allen and Feldman, in r²SCAN+rVV10 without spin, by our plane-wave PAW DFT code. That relaxed the cell's atoms again at its volume, to 0.003 eV/Å, and found its force constants by perturbation theory, at 500 eV and Γ. They were interpolated to 4×4×4 wavevectors, with the long-ranged forces of the Born charges. A mode's diffusivity sums its couplings to the others by the heat flux, and we gave that sum's delta function a Gaussian's standard deviation of 1 meV, which is four spacings of the lower half of the modes. The modes have Bose–Einstein statistics, and the structure is frozen at every temperature. Anharmonicity, the long free paths of sound waves, any electrons' heat and a film's interfaces are left out.", "known_error": "It usually reads low, and it failed its check on films. For about 55 bulk oxide glasses at room temperature, it gave a median 0.8 of the measured value, and 0.65 to 1.1 for eight in ten. About a quarter of those were measured as diffusivities, which we multiplied by our own heat capacities. For 19 oxide and nitride films the median was 0.8 too, but that range was 0.5 to 1.6, and it predicted the changes between one laboratory's films no better than assuming none. In–Zn and In–Ga–Zn oxides read 0.45 to 0.75, and no oxide of Hf or Zr could be checked. Other temperatures are nearly unchecked, and the cold values can be much lower still, as Si₃N₄'s was at 100 K.", "at_300_k_w_per_m_k": 0.866, "along_x_y_and_z_at_300_k_w_per_m_k": [0.914, 0.835, 0.848], "by_temperature_w_per_m_k": {"100 K": 0.451, "150 K": 0.614, "200 K": 0.729, "250 K": 0.81, "300 K": 0.866, "400 K": 0.935, "500 K": 0.972, "600 K": 0.995}}, "dielectric_response": {"method": "Perturbation theory in r²SCAN+rVV10 by our DFT code, on a shifted 2×2×2 mesh, with the ions' part from the harmonic modes at Γ. One soft mode can dominate that part in a cell.", "known_error": "These weren't themselves checked against measurements. In 356 oxide cells both constants were a median 2% above those of a method in VASP, whose static constant erred by about 25% against measured oxides. That one was 1.6 to 1.8 times too high for five of nine films with much La or Zr, and only 0.4 to 0.6 of the four highest measured constants, those of Nb₂O₅, SrTa₂O₆, LaLuO₃ and a bismuth borate.", "electronic_dielectric_constant": 5.13, "static_dielectric_constant": 23.3, "mean_born_charges_e": {"Hf": 4.68, "N": -3.18, "O": -2.62, "Y": 3.85, "Zr": 4.76}}, "notes_on_the_results": {"remarks": ["1 of the 6 melts showed Bragg peaks at first, and ended amorphous only when cooled again, faster."]}, "run_times": ["r²SCAN+rVV10 relaxation, perturbation theory with a field and Allen–Feldman sums in our DFT code (103 atoms): 704 s on 16 vCPUs (AMD EPYC)."]}